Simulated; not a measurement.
{"formula": "NaHSeO4", "space_group": "P2_1/c", "property": "dielectric response", "method": {"name": "r²SCAN perturbation theory, at 0 K", "program": "dft"}, "notes": ["Harmonic stretches of bonds to H lie several per cent above the real ones.", "Any group that turns in the real crystal, and would add to the static permittivity, is held here in one orientation.", "The indices and the reflectance, at normal incidence, hold well below the gap and above the vibrations, and the polarisability is by Clausius and Mossotti's relation. A single permittivity is a mean over directions, and the single index and the reflectance follow from the mean electronic permittivity. The principal indices are listed lowest first, and the birefringence is their spread.", "Tensors have x along a and y in the plane of a and b, and a Born tensor is that of the atom at its site's listed position, with a row for each direction of the field. An element's sites are numbered in the structure's order.", "The listed frequencies are harmonic, at Γ and transverse, with each degenerate set given once. Stability away from Γ wasn't calculated.", "The remaining notes are on the crystal's structure and ground state.", "The gap in r²SCAN is typically 20 to 30% too narrow, by our tests."], "values": {"static_permittivity": 4.81, "electronic_permittivity": 2.39, "ionic_permittivity": 2.41, "refractive_index": 1.55, "principal_refractive_indices": [1.53, 1.543, 1.569], "birefringence": 0.039, "reflectance_below_the_gap": 0.046, "electronic_polarisability_Å3_per_formula_unit": 6.85, "static_permittivity_tensor": [[4.82, 0, -0.05], [0, 5.18, 0], [-0.05, 0, 4.43]], "electronic_permittivity_tensor": [[2.35, 0, -0.02], [0, 2.46, 0], [-0.02, 0, 2.37]], "born_charges_e": [{"site": "Na", "mean": 1.18, "tensor": [[1.24, 0.09, 0.03], [-0.13, 1.13, -0.01], [0.11, 0.05, 1.17]]}, {"site": "H", "mean": 0.67, "tensor": [[0.65, 0.38, -0.07], [0.66, 0.96, -0.06], [-0.22, -0.1, 0.39]]}, {"site": "Se", "mean": 3.1, "tensor": [[2.78, -0.25, -0.11], [0.03, 3.4, 0.23], [-0.05, 0.27, 3.12]]}, {"site": "O1", "mean": -1.2, "tensor": [[-1.16, -0.42, 0.01], [-0.46, -1.43, -0.01], [0, 0.04, -1.02]]}, {"site": "O2", "mean": -1.2, "tensor": [[-1.34, -0.04, -0.35], [0.12, -1.07, 0.15], [-0.4, 0.16, -1.21]]}, {"site": "O3", "mean": -1.24, "tensor": [[-1.11, -0.08, 0.22], [-0.05, -1.73, 0.22], [0.3, 0.15, -0.88]]}, {"site": "O4", "mean": -1.3, "tensor": [[-1.06, 0.32, 0.28], [0.36, -1.26, -0.35], [0.25, -0.37, -1.58]]}], "infrared_active_frequencies_cm-1": [76, 82, 96, 104, 105, 127, 133, 138, 173, 176, 183, 186, 194, 241, 247, 314, 318, 334, 344, 375, 381, 388, 389, 424, 430, 673, 679, 779, 783, 875, 881, 898, 930, 941, 948, 1273, 1274, 3118, 3145], "permittivity_that_each_adds": [0.01, 0.0, 0.05, 0.04, 0.14, 0.15, 0.12, 0.0, 0.02, 0.06, 0.22, 0.25, 0.41, 0.03, 0.07, 0.05, 0.0, 0.02, 0.07, 0.09, 0.11, 0.02, 0.01, 0.06, 0.01, 0.06, 0.03, 0.0, 0.02, 0.06, 0.0, 0.05, 0.05, 0.05, 0.0, 0.0, 0.02, 0.03, 0.01], "other_optical_frequencies_cm-1": [62, 66, 88, 92, 102, 109, 110, 130, 143, 158, 163, 165, 179, 193, 200, 203, 205, 215, 316, 318, 323, 332, 364, 375, 394, 408, 433, 439, 668, 683, 783, 784, 854, 864, 904, 922, 950, 961, 1287, 1295, 3081, 3086], "highest_polar_longitudinal_frequency_cm-1": 3169}, "structure": {"cell": {"a": 5.283, "b": 7.899, "c": 9.34, "beta": 111.83}, "sites": [["Na", "4e", -0.0028, 0.0019, 0.2954], ["H", "4e", 0.3731, 0.0366, 0.1317], ["Se", "4e", 0.4151, 0.7252, 0.5619], ["O", "4e", 0.2294, 0.6086, 0.0484], ["O", "4e", 0.2683, 0.2456, 0.8232], ["O", "4e", 0.2714, 0.5677, 0.6393], ["O", "4e", 0.3808, 0.6552, 0.3907]], "relaxed_in": "r²SCAN", "starting_structure": "a measured one from the Crystallography Open Database"}, "ground_state": {"method": "r²SCAN", "program": "dft", "energy_above_hull_meV_per_atom": 0, "magnetic_order": "none"}, "notes_on_the_results": {"notes": ["Of the 2.41 that the ions add to the mean permittivity, 0.41 comes from the vibration at 194 cm⁻¹ (kinetic energy 83% Na and 12% O), 0.25 from that at 186 cm⁻¹ (60% Na and 36% O) and 0.22 from that at 183 cm⁻¹ (81% Na and 12% O). The lowest vibration that adds 0.1 or more is at 105 cm⁻¹ (93% O), and adds 0.14. The polar vibrations' mean frequency, weighted by what each adds and taken over inverse squares, is 189 cm⁻¹. That leaves out those under 104 cm⁻¹, which together add only 0.06.", "The lowest optical vibration's kinetic energy is 48% O and 44% Se, and the highest one's 94% H.", "The structure's symmetry forbids piezoelectricity."], "on_the_method": {"known_error": "In our tests against measurements, in r²SCAN, electronic permittivities of main-group and closed-shell compounds were typically 4% too high (65 crystals), and static ones under 20 were 4% off (85, mostly measured at room temperature), but no tested crystal was molecular or hydrogen-bonded."}}, "run_times": {"this_property": ["r²SCAN DFPT Γ-point phonons, permittivity and Born charges with their ground state (28 atoms, 24 k-points, further k-points of its own for the field's response): 81 s on 16 vCPUs (Intel Xeon)."]}}